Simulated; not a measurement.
{"formula": "TiSnGeO6", "space_group": "P-31c", "property": "Seebeck coefficient against doping and temperature", "of": {"carriers": "electrons"}, "method": {"name": "Boltzmann equation at a constant relaxation time, on r²SCAN's bands with spin–orbit coupling", "program": "The DFT code and BoltzTraP2 26.3.1", "known_error": "In our only tests with gaps over 1 eV in r²SCAN, on three oxides and TiCoSb, whose gaps reach 2.2 eV, it fell short of all 14 measured coefficients, typically by a third. Our checks add no k-points between the lines that a note describes, so a value can occasionally be off by several times what they show, above all where many bands cross near an edge, as in a supercell."}, "notes": ["Each mass is that of one parabolic band with as many electrons and the same conductivity or Seebeck coefficient.", "The values without an axis are for grains of all orientations side by side.", "While one sign of carrier conducts, the coefficient depends on how the relaxation time changes with energy, and not on its length. The second set of values has scattering in proportion to the density of states, which in doped crystals missed measurements by more, nearly always falling short, and sometimes had the wrong sign.", "The highest power factor is sought among the dopings of 10¹⁷ to 10²¹ per cm³ that give the coefficient the carriers' own sign, and leave the Fermi level within 0.5 eV of the gap.", "Doping only moves the Fermi level in the static crystal's bands, which is crude at 10²¹ per cm³. Phonon drag and polarons are left out, and whether the crystal can be so doped or so heated isn't calculated.", "The remaining notes are on the crystal's structure and ground state.", "The gap in r²SCAN is typically 20 to 30% too narrow, by our tests."], "structure": {"cell": {"a": 4.95, "c": 8.871}, "sites": [["Ti", "2c", "1/3", "2/3", 0.25], ["Sn", "2b", 0, 0, 0], ["Ge", "2d", "2/3", "1/3", 0.25], ["O", "12i", 0.0093, 0.3528, 0.6331]], "relaxed_in": "r²SCAN", "starting_structure": "a calculated one from the Alexandria database"}, "values": {"net_doping_per_cm3": [1e+18, 1e+19, 1e+20, 1e+21], "seebeck_coefficient_microvolt_per_K": {"300 K": [-557, -360, -175, -53], "600 K": [-653, -456, -262, -104], "900 K": [-715, -517, -322, -148]}, "seebeck_coefficient_with_scattering_by_density_of_states_microvolt_per_K": {"300 K": [-507, -310, -128, -14], "600 K": [-592, -394, -201, -38], "900 K": [-644, -446, -250, -70]}, "seebeck_coefficient_by_axis_microvolt_per_K": {"a": {"300 K": [-558, -361, -175, -56], "600 K": [-657, -459, -266, -112], "900 K": [-725, -527, -332, -161]}, "c": {"300 K": [-556, -359, -174, -49], "600 K": [-648, -450, -256, -90], "900 K": [-700, -501, -305, -123]}}, "conductivity_over_relaxation_time_1e18_per_ohm_m_s": {"300 K": [0.026, 0.26, 2.5, 20], "600 K": [0.023, 0.23, 2.2, 18], "900 K": [0.019, 0.19, 1.9, 15]}, "conductivity_over_relaxation_time_by_axis_1e18_per_ohm_m_s": {"a": {"300 K": [0.023, 0.23, 2.3, 19], "600 K": [0.021, 0.21, 2.0, 17], "900 K": [0.018, 0.18, 1.7, 15]}, "c": {"300 K": [0.032, 0.32, 3.1, 24], "600 K": [0.027, 0.27, 2.6, 20], "900 K": [0.021, 0.21, 2.1, 16]}}, "fermi_level_above_the_conduction_band_bottom_eV": {"300 K": [-0.1, -0.04, 0.03, 0.19], "600 K": [-0.27, -0.15, -0.02, 0.17], "900 K": [-0.46, -0.28, -0.09, 0.13]}, "conductivity_mass_in_electron_masses": {"300 K": [1.1, 1.1, 1.1, 1.4], "600 K": [1.2, 1.2, 1.3, 1.6], "900 K": [1.5, 1.5, 1.5, 1.8]}, "seebeck_mass_in_electron_masses": {"300 K": [1.6, 1.6, 1.7, 1.8], "600 K": [1.7, 1.7, 1.7, 1.9], "900 K": [1.9, 1.9, 1.9, 2.0]}, "highest_power_factor_over_relaxation_time_1e10_W_per_m_K2_s": {"300 K": 8.1, "600 K": 21, "900 K": 34}, "doping_at_that_power_factor_per_cm3": {"300 K": 2e+20, "600 K": 5e+20, "900 K": 9e+20}, "seebeck_coefficient_at_that_power_factor_microvolt_per_K": {"300 K": -136, "600 K": -144, "900 K": -155}, "gap_of_these_bands_eV": 2.92}, "ground_state": {"method": "r²SCAN", "program": "dft", "energy_above_hull_meV_per_atom": 63, "magnetic_order": "none"}, "notes_on_the_results": {"notes": ["The bands have a gap of 2.92 eV, against a gap of 2.92 eV without spin–orbit coupling.", "Within 0.3 eV of their bottom, the conduction bands have minima at a point near k = (0.33, 0.33, 0.37) (2 valleys). Here k is in the reciprocal axes of the conventional cell. Valleys with a barrier of under 15 meV between them count as one. Where two bands cross, the interpolation can make the crossing look like a valley.", "The sums count the calculated bands' states within 1.2 eV of the band edges, with BoltzTraP2's limit on the Fermi function's argument (fd._FD_XMAX) set to 60. For the second set, our script finds the mean squared velocity at each energy in bins of 0.005 meV, on up to eight randomly shifted k-meshes.", "BoltzTraP2 interpolated the bands from 448 k-points that symmetry leaves distinct, and misses further points near the edges by about 1 meV. The crystal's lattice planes lie up to 8.9 Å apart, so each k-point near a band edge was put on a line of 20 across the zone, at right angles to those planes. As a check, the sums were repeated with lines of half as many, and with a Fourier series that is smoother from one line to the next, each time with other random shifts. That changes the given tables of Seebeck coefficients and conductivities by 3% or less, with a coefficient's size taken as at least 86 μV/K and at most 500."]}, "run_times": {"this_property": ["r²SCAN+SOC single point with band energies, 2 runs (18 atoms, 75 k-points): 22 s (bands at 40 k-points) and 32 s (bands at 126 k-points) on 16 vCPUs (Intel Xeon).", "r²SCAN+SOC single point with band energies, 2 runs (18 atoms, 75 k-points, bands at 164 k-points): 55 s to 1.7 min each on 16 vCPUs (Intel Xeon).", "BoltzTraP2, band interpolation and Boltzmann transport, 3 runs (18 atoms, 17 bands): from 35 s (228 irreducible k-points) to 48 s (448 irreducible k-points) on 4 vCPUs (AMD EPYC), summing to 2.1 min.", "BoltzTraP2, band interpolation and search for valleys (18 atoms, 17 bands, 126 irreducible k-points): 2 s on 4 vCPUs (Intel Xeon).", "Together these used 64 vCPU-minutes."]}}